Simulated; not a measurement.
{"film": "amorphous In–Ga–Zn oxide (In:Ga:Zn = 3:2:1)", "defect": "one H in an oxygen vacancy", "method": "Plane-wave PAW DFT in VASP 6.6.1, with the potentials In_d, Ga_d_GW, Zn, O and H, at 450 eV, in a periodic amorphous cell of about 72 metal atoms, made self-consistent at the one k-point (¼, ¼, ¼). Each run begins with a rough one in PBEsol, which in a charged cell gives a BRMIX warning, as it starts from neutral atoms. Every run is a single point at a structure that r²SCAN relaxed in our DFT code, in a cell that a learned potential had quenched. A defect's structure is a minimum from a search about one site. It needn't be the lowest there, nor its charge the stable one. The cell has one defect for about 100 O, and a uniform background cancels any charge. Its O are matched to the perfect film's by the least movement, which also names any vacant site, and a distance from the defect is from the nearest of that site and its H. r²SCAN and LAK are meta-GGAs, and HSE06 is a screened hybrid. A shift is a core electron's binding energy, as XPS sees it, less its element's mean in the perfect cell. An initial-state shift has no hole, and is that of the depth of r²SCAN's 1s level, for the metals too. A shift with the hole comes from the cost in total energy of taking an electron from one atom's O 1s, In 3d, Ga 2p or Zn 2p shell and out of the cell, while the valence electrons relax, without spin, and the atoms and the other core electrons are held. That cost less the 1s level's depth is set against its mean over eight O, or two atoms of that metal, drawn at random from the perfect cell, and the difference is added to the initial-state shift. A defect's cell is aligned with the perfect one on the levels of the half of the atoms that lie furthest from the defect. The atoms described are any hydroxyl's O, the nearest metal to any H on metal and, where electrons are trapped, the nearby metal or pair of metals whose spheres gain most s electrons in r²SCAN. Beside an H, those must also match the metals that hold the electrons in our DFT code. If that leaves no O or no metal, the most changed one is added, which is that within 4 Å whose 1s level the defect moves most, up or down. In, Ga and Zn count as bonded to O within 2.65, 2.35 and 2.5 Å, and to H within 2.45, 2.2 and 2.25, and H to O within 1.3.", "film's_making": "The film is modelled by 8 cubic, periodic and stoichiometric cells of 174 atoms, with no surface and no hydrogen of their own. A learned potential cooled each from a melt, at 10 K/ps from 1,900 to 700 K, at no pressure. r²SCAN relaxed the cells to zero pressure, though a cube keeps a shear stress of about 1 GPa, and aged them: it put a vacancy (neutral, and +2) or a proton at each O, or a hydride beside each metal atom, relaxed, undid that and relaxed again, and kept any form that was over 0.04 eV lower with no O–O or metal–metal bond. A wider search can still find lower ones. A sputtered or ALD film isn't made so, and its structure may differ.", "known_errors": "An initial-state shift can have the wrong sign beside a defect: in our first 450 or so defects, r²SCAN's hole added 0.4 to 1.0 eV at a hydroxyl, and took 0.3 to 1.0 eV from a metal with trapped electrons, 0.2 ± 0.1 from a hydride's metal and 0.1 ± 0.2 from an O beside a vacancy. Beside a charged defect that was alone, with no free carriers, the shifts would be roughly 0.2 eV higher for each positive charge and lower for each negative one, which can be 100% of them, and that isn't added. The few drawn atoms leave the zero of the shifts with a hole unsure by about 0.04 eV, or 8% of a shift of 0.5 eV. In five defects' cells, a cutoff of 600 eV or four k-points moved r²SCAN's shifts by at most 0.01 eV, or 2% of their mean size. Between gases, such shifts were within about 5% of those of PySCF with all electrons, though each metal had only two or three gases. No larger cell was tried, and no second code has repeated a film.", "lab_check": "Against hydroxyls' measured O 1s shifts in eight crystalline hydroxides and oxyhydroxides, r²SCAN's were 14% (0.16 eV) off on average, mostly too small, which passes our bar of 25%. LAK's and HSE06's were 12% off. In amorphous InGaZnO₄, ZnGa₂O₄ and ZnAl₂O₄, seven separations of O 1s from a metal's line, less the same in that metal's own oxide, were 92% (0.23 eV) off in r²SCAN, which misses that bar, though the sources themselves scatter by 0.1 to 0.3 eV. The shifts of metal–metal bonds in GaSe and InSe had the right sign and were 33% too small, but are too few for a test. No shift at a vacancy or a hydride was checked.", "series": "XPS shifts: single H atoms in oxygen vacancies in amorphous In–Ga–Zn oxide (In:Ga:Zn = 3:2:1)", "cell": {"name": "cell 4, site 167", "atoms_with_no_defect": "In36 Ga24 Zn12 O102", "side_Å": 13.03, "film's_density_g/cm³": 6.15}, "charge": "+1", "hydrogen_is": "H on metal", "metals_about_the_vacant_site_in_the_perfect_film": "In2GaZn", "atoms_within_4_Å_of_the_defect_or_described_below,_by_their_numbers_in_this_cell,_xyz_in_Å": "the vacant site: 0.04 0.14 0.20; H 173: 0.00 0.00 0.00; In 21: 1.50 0.77 -1.03; In 10: -1.93 -0.21 -0.52; O 94: 1.05 2.46 0.17; Ga 43: 0.61 2.11 1.93; O 156: -1.24 -2.09 1.17; O 112: -1.39 1.25 -2.02; Zn 63: 0.03 -2.82 -0.15; O 159: 1.12 -0.64 -2.54; O 105: -1.39 -1.93 -1.59; O 163: -0.01 0.73 3.01; Zn 60: -0.35 -1.34 2.69; O 160: -3.03 0.53 1.17; O 165: -1.20 2.89 1.50; O 121: 1.94 -2.65 0.43; O 138: 3.41 0.63 -0.24; Zn 69: 0.00 0.96 -3.41; O 154: 2.48 1.74 2.51; O 129: 1.51 -1.62 3.24; O 93: 1.73 2.02 -2.76; In 17: -0.33 3.94 -0.37; In 24: -0.14 -2.28 -3.25", "atoms": [{"line": "O 1s of atom 94", "is": "the most changed O within 4 Å", "neighbours_(and_how_many_O_each_metal_has)": "Ga at 1.85 Å (5 O), In at 2.09 Å (5 O), In at 2.12 Å (4 O)", "from_the_defect_Å": 2.53, "in_the_perfect_film": "Ga at 1.93 Å (5 O), In at 2.11 Å (5 O), In at 2.22 Å (6 O), In at 2.27 Å (5 O)", "moved_from_there_Å": 0.2, "initial-state_shift_in_r²SCAN_eV": -0.19, "of_which_the_change_from_the_perfect_film_eV": -0.49, "shift_with_the_hole_eV": {"r²SCAN": -0.24, "LAK": -0.24, "HSE06": -0.23}}, {"line": "In 3d of atom 21", "is": "the nearest metal to an H on metal", "neighbours": "O at 2.08, 2.10, 2.12 and 2.15 Å; H at 1.98 Å; nearest metal Zn at 2.82 Å", "from_the_defect_Å": 1.98, "in_the_perfect_film": "O at 2.05, 2.09, 2.11, 2.17 and 2.27 Å; nearest metal Zn at 2.84 Å", "moved_from_there_Å": 0.18, "initial-state_shift_in_r²SCAN_eV": -0.1, "of_which_the_change_from_the_perfect_film_eV": -0.04, "shift_with_the_hole_eV": {"r²SCAN": -0.25, "LAK": -0.29, "HSE06": -0.25}}], "other_atoms_within_4_Å": {"columns": "the atom (and its neighbours), its distance from the defect in Å, its initial-state shift in r²SCAN, and the change in that from the perfect film, in eV", "rows": ["In 10 (5 O and 1 H, was 5 O) 2.01 0.19 0.03", "Ga 43 (5 O) 2.69 -0.21 -0.24", "O 156 (InGaZn2, was GaZn2) 2.70 -0.01 0.21", "O 112 (InGaZn) 2.75 -0.09 -0.16", "Zn 63 (5 O) 2.82 -0.13 -0.14", "O 159 (In3Zn) 2.85 -0.54 -0.09", "O 105 (In3Zn) 2.86 -0.18 -0.28", "O 163 (In2GaZn) 2.87 0.22 0.20", "Zn 60 (4 O) 2.92 0.01 0.15", "O 160 (In3Zn) 3.24 -0.03 -0.10", "O 165 (InGa2Zn) 3.29 -0.08 -0.25", "O 121 (GaZn2) 3.31 -0.41 0.01", "O 138 (In2Ga) 3.44 0.04 -0.06", "Zn 69 (5 O) 3.54 -0.19 -0.15", "O 154 (In2Ga2) 3.73 0.21 0.06", "O 129 (In2Zn2) 3.81 -0.09 0.22", "O 93 (In3Zn) 3.84 -0.77 -0.21", "In 17 (5 O) 3.86 0.32 -0.10", "In 24 (6 O) 3.97 -0.26 -0.09"]}, "initial-state_shifts_in_r²SCAN_of_the_cell's_101_O": {"mean_change_from_the_perfect_film_of_the_13_within_4_Å_eV": -0.07, "greatest_eV": {"here": 0.76, "at_the_same_sites_in_the_perfect_film": 0.91}, "number_over_+0.8_eV": {"here": 0, "at_the_same_sites_in_the_perfect_film": 1}}, "rough_addition_to_the_shifts_beside_the_defect_if_it_were_alone,_with_no_background_or_free_carriers,_as_a_point_charge_in_the_film's_calculated_static_permittivity_eV": 0.18, "mean_seconds_for_one_hole_on_16_vCPUs,_with_the_last_two_starting_from_r²SCAN's_orbitals": {"the start in PBEsol": 243, "r²SCAN": 386, "LAK": 479, "HSE06": 3041}, "run_times": ["r²SCAN ground state, with core levels and field gradients, in VASP, 2 runs (174 atoms): 548 to 857 s each on 16 vCPUs (AMD EPYC).", "single points with a core hole in r²SCAN, then LAK, then HSE06, in VASP, 2 runs (174 atoms): 2,610 to 5,691 s each on 16 vCPUs (AMD EPYC, Intel Xeon).", "LAK ground state, with core levels and field gradients, in VASP (174 atoms): 767 s on 16 vCPUs (AMD EPYC).", "HSE06 ground state, with core levels and field gradients, in VASP (174 atoms): 2,770 s on 16 vCPUs (AMD EPYC)."]}